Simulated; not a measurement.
{"formula": "Li", "space_group": "Im-3m", "property": "relaxed structure and ground state", "method": {"name": "HSEsol", "program": "dft", "in_general": "The crystal is relaxed with density functional theory in a plane-wave PAW code, using HSEsol, a hybrid of PBEsol with a quarter of exact exchange at short range, with spin. DFT starts from a learned potential's guess (PET-MAD or PET-OMat) where that lies near the starting structure, and from the starting structure too where the guess goes far. A few collinear magnetic orders are tried wherever a moment survives, and the relaxation keeps the starting symmetry unless such an order lowers it. All this is at 0 K, for perfectly ordered crystals, without zero-point energy, spin–orbit coupling, a Hubbard U or long-range dispersion forces. Here r²SCAN relaxes each crystal first and searches its magnetic orders. HSEsol then relaxes it again on a coarser k-mesh, and its energy is corrected to the usual mesh by the change that r²SCAN shows between the two. In HSE06, where we tested it, that leaves an error of about 2 meV per atom in an insulator, and up to 20 in a metal. Where both functionals give a crystal no moments and a gap of over 0.15 eV, and r²SCAN shows that the coarser mesh displaces its structure, that is corrected in the same way.", "caveats": ["HSEsol keeps HSE06's screening length, which HSE06's authors chose partly by its agreement with 13 solids' measured band gaps."]}, "notes": ["HSEsol began from r²SCAN's result, and ran on a coarser k-mesh. Its energy is corrected to the usual mesh by the change that r²SCAN shows between the two, which in a metal leaves it uncertain by 5 to 20 meV per atom."], "structure": {"cell": {"a": 3.457}, "sites": [["Li", "2a", 0, 0, 0]], "relaxed_in": "HSEsol", "starting_structure": "a measured one from the Crystallography Open Database", "before_relaxation": {"space_group": "Im-3m", "cell": {"a": 3.509}, "sites": [["Li", "2a", 0, 0, 0]]}}, "values": {"volume_Å3_per_atom": 20.66, "density_g_per_cm3": 0.56, "formation_energy_eV_per_atom": 0.0, "band_gap_eV": 0.0, "magnetic_order": "none"}, "measured": ["Measured at 293 K: a = 3.509 Å (Covington and Montgomery, The Journal of Chemical Physics, 1957; COD 9012448). The relaxed volume is 4.4% smaller."], "notes_on_the_results": {"notes": ["Relaxed Li: space group Im-3m, 1 atom in the primitive cell, 20.66 Å³ per atom, 0.56 g/cm³", "Neighbours: Li has 14 Li (8 at 2.99 and 6 at 3.46 Å).", "Formation energy: 0.000 eV per atom, from bcc Li (space group Im-3m).", "Magnetism: no moments.", "r²SCAN had relaxed the crystal to 21.02 Å³ per atom.", "Band gap (HSEsol): none, so it is a metal."]}, "run_times": {"this_calculation": ["r²SCAN single point, 3 runs (1 atom): from 1 s (13×13×13 k-mesh) to 2 s (22×22×22 k-mesh) on 4 vCPUs (Intel Xeon), summing to 5 s.", "r²SCAN relaxation, 3 runs (1 atom): from 5 s (22×22×22 k-mesh, 2 steps) to 9 s (16×16×16 k-mesh, spin-polarised, 5 steps) on 4 vCPUs (Intel Xeon), summing to 23 s.", "HSEsol relaxation (1 atom, 13×13×13 k-mesh, 4 steps): 48 s on 16 vCPUs (AMD EPYC).", "Together these used 15 vCPU-minutes."]}}